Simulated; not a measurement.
{"formula": "La4BiSb2N2", "space_group": "C2/m", "property": "relaxed structure and formation energy", "method": {"name": "r²SCAN+rVV10", "program": "dft"}, "notes": ["A learned potential took the relaxation's first steps, and DFT finished it. No distortion of lower symmetry was looked for, except any that an order of spins or orbitals brings, so the crystal may be unstable against one.", "The values with spin–orbit coupling rest on a further run, with no atom moved. All the others leave it out.", "The hull is built from a list of measured and predicted phases of these elements, in the same method. Most of those were relaxed by a learned potential and then loosely by DFT, which in a few left the potential's cell as it was.", "Without spin–orbit coupling, which lowers free atoms of Tl, Pb, Bi and Po, the cohesive energy is too high.", "The states at the Fermi level are averaged over about 0.1 eV.", "A label such as La1 counts that element's sites, in the structure's order.", "Our list of phases has no other structure of this formula, so none was compared."], "values": {"formation_energy_eV_per_atom": -1.341, "energy_above_hull_meV_per_atom": 89, "cohesive_energy_eV_per_atom": 5.19, "band_gap_eV": 0.0, "states_at_fermi_level_per_eV_per_atom": 0.18, "unenhanced_sommerfeld_coefficient_mJ_per_K2_per_mol_of_atoms": 0.42, "density_g_per_cm3": 6.75, "volume_Å3_per_atom": 28.33, "magnetic_order": "none", "formation_energy_with_spin_orbit_eV_per_atom": -1.345, "band_gap_with_spin_orbit_eV": 0.0, "states_at_fermi_level_with_spin_orbit_per_eV_per_atom": 0.19, "dimensions_of_bonding": 3, "is_polar": false, "nearest_neighbours_Å": {"La–N": 2.19, "Bi–Sb": 3.25}, "neighbours": {"La1": "3 N (2 at 2.43 and 1 at 2.45 Å), 3 Sb (1 at 3.53 and 2 at 3.61 Å), 1 Bi at 3.72 Å and 5 La (2 at 3.75, 1 at 3.76 and 2 at 3.90 Å)", "La2": "1 N at 2.19 Å, 2 Bi at 3.30 Å, 4 La (1 at 3.36, 1 at 3.76 and 2 at 3.90 Å) and 4 Sb (2 at 3.43 and 2 at 3.58 Å)", "Bi": "2 Sb at 3.25 Å and 6 La (4 at 3.30 and 2 at 3.72 Å)", "Sb": "1 Bi at 3.25 Å and 7 La at 3.43 to 3.61 Å", "N": "4 La (1 at 2.19, 2 at 2.43 and 1 at 2.45 Å) [NLa₄ tetrahedron, uneven bonds, angles 100 to 115°]"}, "lowest_mixture_of_other_formulas": [{"formula": "La2SbN", "space_group": "P4/nmm", "share_of_atoms": 0.889, "formation_energy_eV_per_atom": -1.608, "structure_is_by_analogy": true}, {"formula": "Bi", "share_of_atoms": 0.111}], "energy_above_that_mixture_meV_per_atom": 89}, "structure": {"cell": {"a": 17.94, "b": 4.098, "c": 7.549, "beta": 113.26}, "sites": [["La", "4i", 0.2234, 0, 0.2757], ["La", "4i", 0.4416, 0, 0.6272], ["Bi", "2a", 0, 0, 0], ["Sb", "4i", 0.1192, 0, 0.7691], ["N", "4i", 0.3176, 0, 0.6153]], "relaxed_in": "r²SCAN+rVV10", "before_relaxation": {"source": "a calculated one from the Alexandria database", "space_group": "C2/m", "cell": {"a": 18.067, "b": 4.12, "c": 7.604, "beta": 113.2}, "sites": [["La", "4i", 0.2237, 0, 0.2782], ["La", "4i", 0.4408, 0, 0.6255], ["Bi", "2a", 0, 0, 0], ["Sb", "4i", 0.1185, 0, 0.7683], ["N", "4i", 0.3171, 0, 0.6138]]}}, "notes_on_the_results": {"notes": ["Through its 3 N, La1 shares edges with 2 La, and corners with 5 La (La–N–La 108 to 115°). Through its 1 N, La2 shares corners with 3 La (La–N–La 108 to 115°). That count leaves out Bi and Sb.", "The formation energy is relative to double hcp La, rhombohedral Bi, rhombohedral Sb and N₂ molecules.", "No lower state came from starting with parallel spins."], "on_the_method": {"known_error": "On compounds with a large volume per atom in our tests, it missed measured formation enthalpies by 0.06 eV per atom and volumes by 1.7% on average. Its competing phases and elements may have used any of our builds. Put on one zero, their energies agreed within 0.13 meV per atom in nine of ten, but about one magnetic run in fifty ended in another state."}}, "run_times": {"relaxation_and_ground_state": ["The learned potential PET-MAD, first guess at the structure, which DFT may not use (9 atoms): 11 s on 4 vCPUs (AMD EPYC).", "r²SCAN+rVV10 single point, 2 runs (9 atoms): 14 s (135 k-points, light settings) and 16 s (36 k-points, spin-polarised) on 4 vCPUs (AMD EPYC).", "r²SCAN+rVV10 single point, 3 runs (9 atoms): from 9 s (135 k-points, spin-polarised, light settings) to 18 s (405 k-points) on 16 vCPUs (AMD EPYC), summing to 38 s.", "r²SCAN+rVV10 relaxation (9 atoms, 160 k-points, 7 steps): 15 s on 16 vCPUs (AMD EPYC).", "r²SCAN+rVV10 single point with band energies (9 atoms, 200 k-points, bands at 241 k-points): 15 s on 16 vCPUs (AMD EPYC).", "r²SCAN+rVV10 single point with density of states (9 atoms, 80 k-points, 640-point k-mesh for the density of states): 15 s on 16 vCPUs (AMD EPYC).", "r²SCAN+rVV10+SOC single point with density of states (9 atoms, 80 k-points, 640-point k-mesh for the density of states): 38 s on 16 vCPUs (AMD EPYC).", "Together these used 35 vCPU-minutes."]}}